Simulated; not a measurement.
{"formula": "Ti2CrNi", "space_group": "P4/mmm", "property": "magnetic moments under pressure", "method": {"name": "r²SCAN, from cells of slightly less and more volume with the shape and atoms relaxed, at 0 K", "program": "dft", "known_error": "In our tests of r²SCAN on three strongly magnetic metals, the net moment's fall with pressure was within 12% of the measured one in two of them, but three times too small in YFe₂, and in 29 crystals whose d ln m/d ln V was 1 or more, another meta-GGA found no magnetic order in half, and typically differed by a factor of two in the rest."}, "notes": ["The remaining notes are on the crystal's structure and ground state.", "r²SCAN puts the magnetic metals Cr, Fe and Co too low in energy beside many of their compounds, so one that has been made can seem unstable, most of all where that element is among its competing phases.", "r²SCAN can give a metal moments that are too large, or that the real one lacks, and can choose the wrong order."], "structure": {"cell": {"a": 3.024, "c": 6}, "sites": [["Ti", "2g", 0, 0, 0.2491], ["Cr", "1c", 0.5, 0.5, 0], ["Ni", "1d", 0.5, 0.5, 0.5]], "relaxed_in": "r²SCAN", "starting_structure": "a calculated one from the Alexandria database"}, "values": {"log_moment_slope_with_log_volume": 5.23, "hydrostatic_bulk_modulus_GPa": 138}, "ground_state": {"method": "r²SCAN", "program": "dft", "energy_above_hull_meV_per_atom": 36, "magnetic_order": "ferromagnetic"}, "notes_on_the_results": {"notes": ["With 2% less and more volume (steps of 0.02 in ln V), and the shape and atoms relaxed, in the same magnetic order, the pressure changes by +2.91 and −2.62 GPa, which is a bulk modulus of 138 GPa. Each 1% of volume changes a by 0.27% and c by 0.46%.", "The integral of the spin density's size, which is 0.66 μB per atom, changes by −10.32% when squeezed and by +10.61% when stretched, so d ln m/d ln V is 5.23. The net moment changes by −0.024 and +0.021 μB per formula unit."]}, "run_times": {"this_property": ["r²SCAN relaxation in a fixed cell, 7 runs (4 atoms, 3,872 k-points, spin-polarised): from 7 s (1 step) to 35 s (3 steps) on 16 vCPUs, summing to 2.0 min."]}}